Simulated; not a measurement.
{"material": "amorphous SiO₂/largely crystalline HfO₂ with an oxide layer of Al, at 10.9×10¹⁴ cations/cm²", "family": "thinner and thicker dipole layers between amorphous silica and largely crystalline hafnia", "design": {"dopant": "Al", "codopant": null, "share": 50, "cations": 12}, "added_cations_1e14_per_cm2": {"Al": 10.88}, "method": "Learned potentials made this structure. NEP89 quenched the two films, and PET-MAD relaxed them, and then, with every mass set to 25 u, melted the middle of the stack at 5000 K, held it at 3200 K for 4.5 ps, cooled it to 1400 K in 9 ps and then to 100 K, and relaxed it. r²SCAN at 500 eV (PAW, Γ point, dipole correction) then relaxed it for up to 12 steps, towards 0.12 eV/Å. Atoms tagged 0 stayed where the potentials put them, and those tagged 2 moved as one body. The undoped stacks' and crystalline oxides' values were calculated beforehand in the DFT code, with the same PAW files. A threshold shift is the vacuum step of a blank, which is the same stack with a layer of HfO₂, less this stack's. The blank's layer has as many cations as this one. What HSE06 adds to the blank is taken from a blank with eight. No cell was tested for whether bonds still join the silica to the hafnia.", "check_against_measurements": "At this dose the method failed its check. With La, Al and Y, mean shifts from the blank were 0.37 V off, where predicting no shift gives 0.29, though the three came out in the measured order. From the stack with no layer, which wasn't the check's zero, they were 0.20 V off. The measured values were interpolated or scaled from other doses, and the other elements and quantities are unchecked at this one. Measured with Al alone, in other stacks: +40 mV for each 10¹⁴/cm² (Suarez-Segovia et al., IEEE Electron Device Letters), and +0.12 V for 0.56 nm of its oxide (Zheng et al., IEEE Transactions on Electron Devices, 2022).", "limits": "There is no silicon channel, gate metal or fixed charge, and the layer was put at the interface by hand. The potentials have no explicit long-range electrostatics. PET-MAD's energies favour large dipoles more than r²SCAN's do, so it probably exaggerates differences between layers. The slab's free faces can set its gap. The melt's height is fixed by an assumed volume for each oxide, which the added thickness mostly repeats.", "note": "This is one small glass. Its step scatters from glass to glass by 0.6 to 1.2 V, depending on the layer, so only the mean of many is a prediction. A state's shares are as the DFT code divides it among the atoms, and another division would give other shares.", "zero_of_the_shifts": "The blank only adds HfO₂ to HfO₂, which should shift nothing, yet its vacuum step lies 0.41 ± 0.05 V from that of the stack with no layer, for an unknown cause. So the zero of these shifts is unsure by about that much, and those from the blank were mostly more negative than the measured ones.", "threshold_shift_of_all_cells_V": {"mean": 0.295, "standard_error": 0.088, "cells": 125, "mean_from_the_stack_with_no_layer": 0.718}, "r2SCAN": {"vacuum_step_hafnia_less_silica_eV": -2.313, "slab_gap_eV": 3.816, "highest_filled_state_shares": {"O": 0.95, "Si": 0.04, "Hf": 0.0, "Al": 0.01}, "lowest_empty_state_shares": {"O": 0.38, "Si": 0.0, "Hf": 0.62, "Al": 0.0}, "threshold_shift_V": 0.861, "largest_force_left_eV_per_angstrom": 0.048, "dopants": {"Al": {"effective_coordination_number": 4.03, "oxygen_bond_angstrom": 1.79, "share_of_its_oxygens_on_Si": 0.31, "share_of_its_oxygens_on_Hf": 0.61}}, "Si_O_Si_bridges": 43, "oxygens_on_one_Si": 10, "O_O_bonds": 0}, "structure_from_the_learned_potentials": {"cell_angstrom": [10.5, 10.5, 29.0], "elements": "O Si O Si O O Si Si O Si O Si O O O O Si O O O O Si Si O O O Si O O O O O Si O O O O Si O O O O Si O O Si Si Si O O O Si O O Si O O O O O O Si Si O O O O O Si Si Si Si O O O O O Hf O Hf O Hf O O O O Hf O O O Hf O O O Hf Hf O O O O O Hf O O O Hf O O O O O Hf Hf Hf Hf Hf Hf O O Hf O O O O Hf Hf O Hf O O Hf O Hf O O O O Hf Hf Hf O O O O O Al O O O O O Al O Al O Al Al O O O Al O O Al Al O O Al O Al Al O Al O", "tags": "110001111000001110101000011001101010100010010100000011001001111111111100121211121111221212211211111221221222122112122122212212122222111122121211111111111111111111111111111111", "positions_angstrom": [[2.367, 9.107, 13.287], [7.924, 2.788, 10.916], [5.775, 4.204, 5.333], [0.482, 7.724, 5.977], [7.397, 4.171, 7.343], [2.871, 3.443, 9.637], [5.503, 0.114, 10.425], [1.191, 9.197, 12.12], [6.733, 3.316, 11.897], [7.151, 4.893, 5.896], [1.87, 5.605, 8.212], [2.647, 4.184, 8.222], [4.549, 8.046, 6.234], [10.038, 4.964, 7.208], [7.237, 2.598, 9.457], [7.477, 5.277, 9.76], [6.468, 6.509, 9.554], [0.224, 9.252, 5.432], [7.55, 7.712, 9.512], [6.677, 8.81, 7.347], [4.821, 1.577, 10.135], [1.114, 0.074, 5.885], [10.056, 5.0, 5.577], [2.691, 8.866, 8.138], [0.391, 0.531, 7.253], [3.363, 5.262, 12.427], [3.28, 3.737, 12.934], [0.072, 7.45, 7.552], [1.223, 1.496, 5.104], [10.155, 5.9, 9.688], [0.474, 0.168, 11.914], [8.544, 4.627, 5.072], [2.831, 9.608, 9.603], [0.797, 4.043, 5.096], [3.08, 2.48, 11.912], [3.434, 2.932, 5.388], [6.76, 10.289, 9.469], [5.918, 7.465, 6.866], [4.088, 4.281, 7.487], [10.306, 6.548, 5.094], [0.161, 8.078, 12.597], [8.363, 1.619, 7.438], [0.286, 5.98, 8.233], [9.138, 3.87, 10.986], [2.669, 10.062, 5.938], [6.399, 3.997, 13.299], [9.507, 0.617, 8.06], [7.537, 9.067, 8.693], [5.611, 6.534, 8.158], [2.092, 7.518, 5.925], [8.942, 9.605, 8.165], [4.738, 3.371, 6.29], [8.507, 1.438, 11.636], [9.908, 1.024, 9.582], [7.131, 2.637, 7.828], [1.788, 3.089, 7.35], [8.699, 6.432, 11.813], [5.706, 2.26, 7.061], [6.842, 6.506, 5.928], [7.024, 8.155, 12.72], [4.382, 9.484, 10.06], [9.585, 0.346, 11.035], [5.886, 7.003, 12.464], [5.58, 6.699, 10.893], [6.197, 5.582, 13.228], [1.903, 8.822, 10.681], [5.879, 0.11, 11.99], [2.463, 0.726, 9.76], [3.277, 2.036, 10.332], [8.89, 5.435, 10.597], [1.808, 2.898, 5.712], [3.081, 8.616, 6.572], [6.617, 10.367, 17.992], [1.967, 9.0, 23.924], [1.84, 2.735, 19.687], [5.467, 8.998, 23.919], [3.313, 6.135, 17.922], [0.275, 6.683, 19.768], [8.977, 0.127, 20.203], [3.718, 2.601, 23.486], [3.419, 0.774, 15.077], [3.642, 1.747, 19.834], [5.943, 7.925, 19.61], [3.991, 3.466, 18.443], [3.72, 4.07, 22.095], [7.219, 4.069, 22.104], [7.031, 1.106, 16.523], [1.976, 6.557, 23.868], [1.841, 8.033, 19.989], [0.217, 4.073, 22.107], [7.217, 2.596, 23.49], [2.601, 8.761, 16.318], [5.437, 0.14, 20.273], [8.967, 6.556, 23.875], [3.689, 6.96, 19.78], [0.146, 1.408, 19.713], [3.582, 0.675, 18.108], [8.672, 9.692, 13.557], [2.103, 5.494, 20.159], [1.971, 3.749, 23.915], [7.221, 1.344, 21.904], [9.838, 6.674, 16.71], [3.726, 6.598, 21.909], [0.21, 1.347, 21.909], [0.923, 7.563, 17.752], [5.47, 5.187, 22.392], [0.215, 9.319, 22.11], [7.22, 6.597, 21.913], [8.933, 7.211, 18.669], [3.716, 9.318, 22.103], [8.965, 3.748, 23.923], [8.856, 4.009, 18.638], [2.079, 4.303, 18.26], [3.719, 7.849, 23.496], [2.018, 9.408, 18.428], [0.217, 7.852, 23.503], [8.967, 5.188, 22.399], [1.994, 0.215, 20.21], [5.468, 1.304, 23.856], [7.217, 7.849, 23.5], [3.716, 1.343, 21.904], [3.89, 8.712, 18.695], [7.219, 9.316, 22.105], [5.469, 6.554, 23.869], [0.326, 1.705, 16.323], [0.216, 2.6, 23.494], [0.62, 0.291, 17.983], [5.468, 10.432, 22.386], [0.219, 6.599, 21.918], [8.965, 9.0, 23.928], [1.966, 10.436, 22.392], [5.465, 3.746, 23.916], [7.313, 6.547, 19.763], [7.5, 2.375, 17.97], [0.149, 5.05, 18.645], [8.887, 2.646, 20.139], [1.966, 1.308, 23.86], [8.966, 10.436, 22.393], [7.31, 1.316, 19.799], [1.97, 5.189, 22.393], [5.64, 2.604, 20.062], [8.963, 1.305, 23.866], [8.671, 4.949, 16.751], [5.214, 5.485, 20.254], [6.331, 0.436, 14.543], [8.944, 4.348, 15.114], [1.332, 5.32, 16.579], [10.029, 5.723, 14.739], [10.338, 3.263, 15.162], [6.95, 4.904, 18.65], [7.472, 3.656, 14.453], [5.474, 4.092, 19.172], [4.597, 7.631, 13.178], [3.121, 6.805, 13.293], [4.865, 3.211, 13.632], [5.436, 9.469, 18.969], [2.346, 9.819, 14.902], [2.306, 6.461, 14.765], [10.2, 2.6, 17.998], [0.72, 0.011, 15.125], [4.929, 1.512, 14.457], [2.216, 3.694, 14.109], [8.968, 5.408, 20.366], [6.976, 9.945, 13.158], [8.918, 8.147, 12.246], [2.12, 2.67, 16.779], [9.336, 8.303, 15.875], [3.602, 1.742, 16.71], [5.241, 2.118, 16.142], [2.337, 6.938, 16.549], [9.558, 9.799, 15.041], [8.896, 9.399, 10.966], [1.103, 4.808, 14.892], [8.913, 0.747, 15.949]]}, "structure_after_r2SCAN": {"cell_angstrom": [10.5, 10.5, 29.0], "elements": "O Si O Si O O Si Si O Si O Si O O O O Si O O O O Si Si O O O Si O O O O O Si O O O O Si O O O O Si O O Si Si Si O O O Si O O Si O O O O O O Si Si O O O O O Si Si Si Si O O O O O Hf O Hf O Hf O O O O Hf O O O Hf O O O Hf Hf O O O O O Hf O O O Hf O O O O O Hf Hf Hf Hf Hf Hf O O Hf O O O O Hf Hf O Hf O O Hf O Hf O O O O Hf Hf Hf O O O O O Al O O O O O Al O Al O Al Al O O O Al O O Al Al O O Al O Al Al O Al O", "tags": "110001111000001110101000011001101010100010010100000011001001111111111100121211121111221212211211111221221222122112122122212212122222111122121211111111111111111111111111111111", "positions_angstrom": [[2.228, 8.798, 13.243], [7.873, 2.746, 10.915], [5.775, 4.204, 5.333], [0.482, 7.724, 5.977], [7.397, 4.171, 7.343], [2.846, 3.429, 9.63], [5.448, 0.099, 10.376], [1.07, 9.056, 12.047], [6.617, 3.234, 11.832], [7.151, 4.893, 5.896], [1.87, 5.605, 8.212], [2.647, 4.184, 8.222], [4.549, 8.046, 6.234], [10.038, 4.964, 7.208], [7.215, 2.572, 9.45], [7.476, 5.263, 9.688], [6.439, 6.479, 9.552], [0.224, 9.252, 5.432], [7.467, 7.73, 9.555], [6.677, 8.81, 7.347], [4.754, 1.551, 10.076], [1.114, 0.074, 5.885], [10.056, 5.0, 5.577], [2.691, 8.866, 8.138], [0.391, 0.531, 7.253], [3.155, 5.174, 12.399], [3.103, 3.638, 12.871], [0.072, 7.45, 7.552], [1.223, 1.496, 5.104], [10.145, 5.867, 9.691], [0.41, 0.061, 11.928], [8.544, 4.627, 5.072], [2.788, 9.575, 9.598], [0.797, 4.043, 5.096], [2.941, 2.372, 11.858], [3.434, 2.932, 5.388], [6.711, 10.293, 9.428], [5.918, 7.465, 6.866], [4.088, 4.281, 7.487], [10.306, 6.548, 5.094], [0.011, 7.963, 12.493], [8.363, 1.619, 7.438], [0.286, 5.98, 8.233], [9.074, 3.84, 11.005], [2.669, 10.062, 5.938], [6.214, 3.841, 13.245], [9.507, 0.617, 8.06], [7.537, 9.067, 8.693], [5.611, 6.534, 8.158], [2.092, 7.518, 5.925], [8.942, 9.605, 8.165], [4.738, 3.371, 6.29], [8.486, 1.417, 11.643], [9.897, 1.0, 9.594], [7.131, 2.637, 7.828], [1.788, 3.089, 7.35], [8.588, 6.371, 11.78], [5.706, 2.26, 7.061], [6.842, 6.506, 5.928], [6.844, 8.036, 12.636], [4.329, 9.45, 10.084], [9.535, 0.312, 11.031], [5.734, 6.846, 12.442], [5.492, 6.538, 10.863], [6.077, 5.437, 13.224], [1.837, 8.756, 10.634], [5.813, 0.104, 11.944], [2.396, 0.68, 9.723], [3.207, 1.991, 10.279], [8.855, 5.395, 10.565], [1.808, 2.898, 5.712], [3.081, 8.616, 6.572], [6.323, 10.126, 17.877], [1.668, 8.722, 23.798], [1.557, 2.461, 19.578], [5.168, 8.72, 23.794], [3.03, 5.863, 17.82], [-0.02, 6.421, 19.652], [8.679, -0.146, 20.081], [3.419, 2.323, 23.36], [3.217, 0.547, 14.971], [3.36, 1.473, 19.713], [5.698, 7.666, 19.449], [3.704, 3.188, 18.327], [3.421, 3.792, 21.97], [6.92, 3.791, 21.978], [6.788, 0.858, 16.422], [1.677, 6.279, 23.743], [1.539, 7.762, 19.882], [-0.082, 3.795, 21.982], [6.918, 2.318, 23.365], [2.378, 8.521, 16.253], [5.144, -0.14, 20.154], [8.668, 6.278, 23.75], [3.387, 6.684, 19.667], [-0.133, 1.146, 19.586], [3.313, 0.41, 17.985], [8.496, 9.539, 13.484], [1.807, 5.228, 20.048], [1.672, 3.471, 23.79], [6.922, 1.066, 21.779], [9.581, 6.409, 16.585], [3.426, 6.32, 21.784], [-0.09, 1.069, 21.784], [0.661, 7.306, 17.624], [5.171, 4.909, 22.266], [-0.084, 9.041, 21.985], [6.921, 6.319, 21.788], [8.651, 6.918, 18.539], [3.417, 9.04, 21.978], [8.666, 3.47, 23.798], [8.583, 3.745, 18.516], [1.778, 4.019, 18.132], [3.42, 7.571, 23.371], [1.731, 9.14, 18.314], [-0.082, 7.574, 23.378], [8.668, 4.91, 22.274], [1.708, -0.054, 20.097], [5.169, 1.026, 23.73], [6.918, 7.571, 23.374], [3.417, 1.065, 21.779], [3.6, 8.448, 18.63], [6.92, 9.038, 21.98], [5.17, 6.276, 23.744], [0.081, 1.466, 16.201], [-0.083, 2.322, 23.368], [0.338, 0.03, 17.881], [5.169, 10.154, 22.261], [-0.08, 6.321, 21.793], [8.666, 8.722, 23.802], [1.667, 10.158, 22.267], [5.166, 3.468, 23.791], [7.021, 6.264, 19.628], [7.267, 2.113, 17.865], [-0.125, 4.797, 18.529], [8.611, 2.377, 20.025], [1.666, 1.03, 23.735], [8.666, 10.158, 22.268], [7.025, 1.048, 19.672], [1.671, 4.911, 22.268], [5.361, 2.337, 19.935], [8.664, 1.027, 23.741], [8.435, 4.675, 16.634], [4.93, 5.21, 20.126], [6.094, 0.215, 14.489], [8.729, 4.085, 14.998], [1.058, 5.068, 16.464], [9.785, 5.474, 14.616], [10.12, 3.008, 15.038], [6.665, 4.622, 18.515], [7.238, 3.395, 14.404], [5.189, 3.82, 19.039], [4.45, 7.447, 13.179], [2.896, 6.758, 13.247], [4.686, 3.071, 13.56], [5.151, 9.204, 18.84], [2.158, 9.581, 14.843], [2.052, 6.278, 14.683], [9.97, 2.367, 17.883], [0.52, -0.255, 15.047], [4.718, 1.334, 14.36], [2.039, 3.518, 14.043], [8.673, 5.139, 20.244], [6.795, 9.789, 13.105], [8.768, 8.087, 12.164], [1.87, 2.398, 16.671], [9.088, 8.055, 15.77], [3.374, 1.513, 16.613], [5.006, 1.912, 16.054], [2.083, 6.69, 16.455], [9.351, 9.56, 14.979], [8.816, 9.382, 10.919], [0.886, 4.617, 14.758], [8.682, 0.492, 15.882]]}, "run_times": ["melt and quench of 2 cells with the learned potential PET-MAD, 64 runs (174 atoms): 3,056 to 6,190 s each on 4 vCPUs (AMD EPYC).", "r²SCAN relaxation, 128 runs (174 atoms): 103 to 1,002 s each on 16 vCPUs (AMD EPYC, Intel Xeon).", "HSE06 single point, 4 runs (174 atoms): 357 to 930 s each on 16 vCPUs (AMD EPYC, Intel Xeon)."]}